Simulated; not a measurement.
{"formula": "RbMn3O6", "space_group": "C2/m", "property": "magnetic ordering temperature, exchange couplings and magnons", "method": {"name": "r²SCAN+U (U = 1.7 eV on Mn) fit to collinear orders' energies, with a classical Monte Carlo", "program": "The DFT code and UppASD 6.0.2", "known_error": "On oxides and fluorides with a U it was mostly too low, and came within a quarter of the measured ordering temperature for 7 of 9 in our first test but only 1 of 11 in a second, where it gave 0.1 to 2 times the measured one, and it was far too high for a ferromagnetic iodide."}, "notes": ["The couplings are from the energies of collinear orders, with the relaxed crystal held. 25 runs were made, in cells of up to 20 atoms. The k-meshes have 30 to 63 points.", "The magnons are from linear spin-wave theory without anisotropy.", "The Curie–Weiss temperature is much rougher than an ordering temperature, and can have the wrong sign where couplings compete.", "A coupling's neighbours are the number of such pairs that an atom of its first site has, on average.", "With a U the couplings and magnons may still be too strong. Classical spins order too low, which can hide that in the temperature.", "An element's sites are numbered as they come in the structure.", "The remaining notes are on the crystal's structure and ground state.", "In our tests on oxides, the gap in r²SCAN with a U missed measured ones by 0.5 eV on average, and was about as often too wide as too narrow.", "r²SCAN+U can choose the wrong magnetic order, or give one to a crystal that really has none."], "caution": "Some of these results are doubtful; see the notes after them.", "structure": {"cell": {"a": 5.135, "b": 8.564, "c": 7.071, "beta": 106.46}, "sites": [["Rb", "2a", 0, 0, 0], ["Mn", "2d", 0, 0.5, 0.5], ["Mn", "4h", 0, 0.1651, 0.5], ["O", "4i", 0.1907, 0, 0.6538], ["O", "8j", 0.2278, 0.3316, 0.6403]], "relaxed_in": "r²SCAN+U (U = 1.7 eV on Mn)", "starting_structure": "a calculated one, made by putting other elements into a structure from the Materials Project or the Crystallography Open Database and relaxing it with the learned potential PET-OMat"}, "values": {"neel_temperature_K": 51, "mean_field_temperature_K": 131, "curie_weiss_temperature_K": 41, "model_keeps_the_order": true, "magnon_bandwidth_meV": 30, "fastest_magnon_speed_km_per_s": 2.3, "slowest_magnon_speed_km_per_s": 0.3, "mean_spins_with_what_they_induce_μB": {"Mn1": 4.0, "Mn2": 3.0}, "chief_couplings": [{"pair": "Mn2–Mn2", "distance_Å": 2.83, "neighbours": 1, "spins": "parallel", "J_meV": 1.7}, {"pair": "Mn2–Mn2", "distance_Å": 2.95, "neighbours": 2, "spins": "opposed", "J_meV": 4.5}, {"pair": "Mn2–Mn2", "distance_Å": 4.99, "neighbours": 4, "spins": "opposed", "J_meV": 0.14}, {"pair": "Mn2–Mn2", "distance_Å": 5.14, "neighbours": 2, "spins": "parallel", "J_meV": 0.27}, {"pair": "Mn2–Mn2", "distance_Å": 5.74, "neighbours": 1, "spins": "parallel", "J_meV": -0.8}, {"pair": "Mn1–Mn2", "distance_Å": 2.87, "neighbours": 2, "spins": "opposed", "J_meV": -12.9}, {"pair": "Mn1–Mn2", "distance_Å": 2.93, "neighbours": 4, "spins": "parallel", "J_meV": 7.4}, {"pair": "Mn1–Mn2", "distance_Å": 5.7, "neighbours": 2, "spins": "opposed", "J_meV": 0.7}, {"pair": "Mn1–Mn1", "distance_Å": 4.99, "neighbours": 4, "spins": "opposed", "J_meV": 0.48}, {"pair": "Mn1–Mn1", "distance_Å": 5.14, "neighbours": 2, "spins": "parallel", "J_meV": 0.4}, {"pair": "Mn1–Mn1", "distance_Å": 7.47, "neighbours": 2, "spins": "opposed", "J_meV": -0.06}]}, "ground_state": {"method": "r²SCAN+U", "program": "dft", "energy_above_hull_meV_per_atom": 0, "magnetic_order": "antiferromagnetic"}, "notes_on_the_results": {"notes": ["They are fitted to E = −Σ J e·e over pairs of unit vectors, so a positive J favours parallel spins. There are 16 couplings, out to 7.5 Å, which take in those of longer bonds. Of the couplings, 5 are too small to tell from none, and taken as none. The fit has no separate term for 2 bonds within that reach, the shortest at 5.86 Å, so their couplings are either missing or taken in by others. The fit misses the energies by 0.02 meV per spin, where those energies span 36 meV per spin.", "All of one atom's couplings add up to: Mn1 +53.2, Mn2 +19.0 meV. In such a sum each counts as positive where it favours this order. In the model, parallel spins lie 9.3 meV per spin above this order, with the structure held.", "In the model this order is stable against every small turn, so no spiral, canting or other order lies lower.", "In one direction its order has next to no stiffness, since its layers or chains are hardly coupled or since couplings cancel, and a lone layer or chain of such spins never quite orders. So the Monte Carlo's figure is only an estimate: the temperature at which the order spreads across the finite sample that was simulated, or across one of its layers. Whether and where the real crystal orders would depend on its anisotropy and on quantum fluctuations, which are left out.", "With the same couplings, quantum spins that all had one S would have mean-field and Curie–Weiss temperatures (S + 1)/S times as large as these classical ones. But the model's moments differ in size, and if the real spins do too, no such factor holds."]}, "run_times": {"this_property": ["r²SCAN+U single point, 16 runs (spin-polarised): from 14 s (10 atoms, 63 k-points) to 53 s (20 atoms, 36 k-points) on 4 vCPUs (Intel Xeon), summing to 8.0 min.", "r²SCAN+U single point, 9 runs (20 atoms, 36 k-points, spin-polarised): 7 to 17 s each on 16 vCPUs, summing to 1.9 min.", "UppASD, classical Heisenberg Monte Carlo temperature scan with the model's ground state and spin waves (6 spins and 44 couplings per cell, supercells of some thousands of spins): 47 s on 16 vCPUs (Intel Xeon).", "Together these used 75 vCPU-minutes."]}}